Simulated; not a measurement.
{"formula": "Fe3C", "space_group": "Pnma", "property": "relaxed structure and ground state", "method": {"name": "OFR2", "program": "VASP 6.6.1", "in_general": "The crystal is relaxed with density functional theory in VASP, a plane-wave PAW code, using OFR2, a meta-GGA functional that takes the density's Laplacian in place of the orbitals' kinetic energy, with spin. DFT starts from a learned potential's guess (PET-MAD or PET-OMat) where that lies near the starting structure, and from the starting structure too where the guess goes far. A few collinear magnetic orders are tried wherever a moment survives, and the relaxation keeps the starting symmetry unless such an order lowers it. All this is at 0 K, for perfectly ordered crystals, without zero-point energy, spin–orbit coupling, a Hubbard U or long-range dispersion forces. VASP gives the energies, forces and stresses, and our own optimiser moves the atoms and the cell, with the stress corrected for the finite cutoff. In our tests 14 of 17 magnets with up to four atoms gave a result, for 4 to 38 core-hours each, and most larger ones hadn't after three hours on 16 CPUs. Its stress missed its energy's slope by enough to move the volumes of elemental H, Mn and Fe by 4 to 5%, and its forces on Zr were noisy by up to 0.08 eV/Å. Two elements that it doesn't take here converged in it to energies that seem too low by over 0.1 eV per atom, and a compound could do the same.", "caveats": ["In our tests this functional took one or more elements, which it isn't run on, to energies that seem too low by over 0.1 eV per atom. A compound could do the same."]}, "structure": {"cell": {"a": 5.037, "b": 6.617, "c": 4.457}, "sites": [["Fe", "4c", 0.0329, 0.25, 0.1608], ["Fe", "8d", 0.1739, 0.0649, 0.669], ["C", "4c", 0.3755, 0.25, 0.9367]], "relaxed_in": "OFR2", "starting_structure": "a measured one from the Crystallography Open Database", "before_relaxation": {"space_group": "Pnma", "cell": {"a": 5.092, "b": 6.741, "c": 4.527}, "sites": [["Fe", "4c", 0.0388, 0.25, 0.1578], ["Fe", "8d", 0.1834, 0.0689, 0.6656], ["C", "4c", 0.3764, 0.25, 0.9426]]}}, "values": {"volume_Å3_per_atom": 9.29, "density_g_per_cm3": 8.03, "formation_energy_eV_per_atom": 0.056, "band_gap_eV": 0.0, "magnetic_order": "ferromagnetic", "net_spin_moment_μB_per_formula_unit": 5.88, "largest_atomic_spin_moment_μB": 2.01}, "measured": ["Measured at an unlisted temperature: a = 5.092 Å, b = 6.741 Å and c = 4.527 Å (Fruchart et al., Journal of Solid State Chemistry, 1984; COD 1008725). The relaxed volume is 4.4% smaller. In the measured cell, the relaxed fractional coordinates put every atom within 0.06 Å of its measured place."], "notes_on_the_results": {"notes": ["Relaxed Fe₃C: space group Pnma, 16 atoms in the primitive cell, 9.29 Å³ per atom, 8.03 g/cm³", "Neighbours: Fe1 has 2 C at 1.96 and 1.99 Å (144° apart) and 12 Fe at 2.45 to 2.67 Å. Fe2 has 3 C (1 at 1.99, 1 at 2.00 and 1 at 2.34 Å, the nearest two 99° apart) and 11 Fe at 2.45 to 2.67 Å. C has 8 Fe (6 at 1.96 to 2.00 and 2 at 2.34 Å).", "Formation energy: 0.056 eV per atom, from ferromagnetic bcc Fe (space group Im-3m) and graphite (space group P6_3/mmc).", "Magnetism: ferromagnetic, with a net moment of 5.88 μB per formula unit (μ₀M = 1.844 T). The moments within atomic spheres, whose radii are about 0.4 of each atom's shortest bond and so grow with it, are Fe1 2.01, Fe2 1.92, C −0.14 μB.", "This is the lowest state found from 16 collinear starts. On the structure relaxed from parallel spins, rougher runs with fewer k-points give the states these energies in meV per Fe, by the share of pairs that are opposed: parallel, 0; none of Fe1–Fe2 at 2.45 Å, half of Fe2–Fe2 at 2.46 Å and all at 2.51 Å, +104; none of Fe1–Fe2 at 2.45 Å, half of Fe2–Fe2 at 2.46 Å and none at 2.51 Å, +105; all of Fe1–Fe2 at 2.45 Å, none of Fe2–Fe2 at 2.46 Å and none at 2.51 Å (1.6 μB on Fe), +125. With each relaxed and with the full k-points, the best other state lies 96 meV per Fe higher. The list leaves out further states, from +126 up.", "Band gap (OFR2): none, so it is a metal. The density of states at the Fermi level, averaged over about 0.1 eV, is 0.58 per eV per atom. Its spin polarisation is 13%, in favour of the minority spin."]}, "run_times": {"this_calculation": ["VASP, OFR2 single point, 2 runs (16 atoms, light settings): 7.7 min (160 k-points) and 11 min (36 k-points, spin-polarised) on 4 vCPUs.", "VASP, OFR2 single point, 18 runs (spin-polarised): from 8.4 min (16 atoms, 160 k-points, light settings) to 62 min (32 atoms, 80 k-points, light settings) on 16 vCPUs, summing to 4.8 h.", "The learned potential PET-OMat, finite-difference Hessian to precondition DFT's relaxation, 6 runs (16 atoms): 8 to 16 s each on 4 vCPUs, summing to 64 s.", "VASP, OFR2 relaxation, 3 runs (16 atoms, 144 k-points, spin-polarised): from 31 min (4 steps) to 53 min (5 steps) on 16 vCPUs, summing to 2.1 h.", "VASP, OFR2 relaxation, 3 runs (16 atoms, 320 k-points, spin-polarised, 3 steps): 18 to 40 min each on 32 vCPUs, summing to 96 min.", "VASP, OFR2 single point with band energies (16 atoms, 320 k-points, bands at 165 k-points, spin-polarised): 21 min on 32 vCPUs (AMD EPYC).", "Together these used 174 vCPU-hours."]}}